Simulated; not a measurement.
{"formula": "Cd12Ge17B8O58", "space_group": "P-4", "property": "relaxed structure and ground state", "method": {"name": "PBE", "program": "VASP 6.6.1", "in_general": "The crystal is relaxed with density functional theory in VASP, a plane-wave PAW code, using PBE, a GGA functional, with spin. DFT starts from a learned potential's guess (PET-MAD or PET-OMat) where that lies near the starting structure, and from the starting structure too where the guess goes far. A few collinear magnetic orders are tried wherever a moment survives, and the relaxation keeps the starting symmetry unless such an order lowers it. All this is at 0 K, for perfectly ordered crystals, without zero-point energy, spin–orbit coupling, a Hubbard U or long-range dispersion forces. VASP gives the energies, forces and stresses, and our own optimiser moves the atoms and the cell, with the stress corrected for the finite cutoff."}, "values": {"volume_Å3_per_atom": 11.54, "density_g_per_cm3": 5.45, "formation_energy_eV_per_atom": -1.666, "band_gap_eV": 1.92, "least_direct_gap_eV": 2.08, "magnetic_order": "none"}, "structure": {"cell": {"a": 15.157, "c": 4.774}, "sites": [["Cd", "4h", 0.0116, 0.3227, 0.4859], ["Cd", "4h", 0.1063, 0.8543, 0.4897], ["Cd", "4h", 0.2435, 0.6397, 0.499], ["Ge", "1a", 0, 0, 0], ["Ge", "4h", 0.1042, 0.5145, 0.9985], ["Ge", "4h", 0.1918, 0.2835, -0.0013], ["Ge", "4h", 0.2171, 0.4232, 0.4967], ["Ge", "4h", 0.3556, 0.4634, 0.9915], ["B", "4h", 0.0272, 0.1848, 0.9623], ["B", "4h", 0.1179, 0.7085, 0.9757], ["O", "2g", 0, 0.5, 0.1746], ["O", "4h", 0.0221, 0.0955, 0.7997], ["O", "4h", 0.034, 0.1779, 0.2556], ["O", "4h", 0.0505, 0.7672, 0.8494], ["O", "4h", 0.1014, 0.6195, 0.8324], ["O", "4h", 0.1061, 0.2275, 0.8164], ["O", "4h", 0.1132, 0.4333, 0.7304], ["O", "4h", 0.1203, 0.7076, 0.2733], ["O", "4h", 0.1427, 0.3493, 0.2656], ["O", "4h", 0.1857, 0.5209, 0.2677], ["O", "4h", 0.2047, 0.7379, 0.8392], ["O", "4h", 0.2571, 0.3283, 0.7238], ["O", "4h", 0.2818, 0.5038, 0.7255], ["O", "4h", 0.3123, 0.3942, 0.2586], ["O", "4h", 0.3996, 0.5584, 0.1651]], "relaxed_in": "PBE", "starting_structure": "a measured one from the Crystallography Open Database", "before_relaxation": {"space_group": "P-4", "cell": {"a": 14.928, "c": 4.697}, "sites": [["Cd", "4h", 0.0108, 0.3253, 0.4838], ["Cd", "4h", 0.1064, 0.8537, 0.4898], ["Cd", "4h", 0.2461, 0.6383, 0.4972], ["Ge", "1a", 0, 0, 0], ["Ge", "4h", 0.1045, 0.5136, 0.9999], ["Ge", "4h", 0.192, 0.2827, 0.0009], ["Ge", "4h", 0.2168, 0.4223, 0.4981], ["Ge", "4h", 0.3553, 0.4624, 0.9927], ["B", "4h", 0.0276, 0.1849, 0.9626], ["B", "4h", 0.118, 0.7074, 0.9736], ["O", "2g", 0, 0.5, 0.1767], ["O", "4h", 0.0213, 0.0948, 0.7983], ["O", "4h", 0.0342, 0.1784, 0.2575], ["O", "4h", 0.0495, 0.7655, 0.8474], ["O", "4h", 0.1024, 0.6172, 0.8295], ["O", "4h", 0.1074, 0.2267, 0.8151], ["O", "4h", 0.1132, 0.4326, 0.7297], ["O", "4h", 0.1213, 0.706, 0.2741], ["O", "4h", 0.1432, 0.3491, 0.2665], ["O", "4h", 0.1862, 0.5193, 0.2697], ["O", "4h", 0.2052, 0.7373, 0.8346], ["O", "4h", 0.257, 0.3288, 0.7271], ["O", "4h", 0.2814, 0.5031, 0.7265], ["O", "4h", 0.3128, 0.394, 0.2634], ["O", "4h", 0.3988, 0.5584, 0.1622]]}}, "measured": ["The calculation began from the structure of COD 4326212 (Xu et al., Inorganic Chemistry, 2011, doi:10.1021/ic2008254)."], "notes_on_the_results": {"notes": ["Relaxed Cd₁₂Ge₁₇B₈O₅₈: space group P-4, 95 atoms in the primitive cell, 11.54 Å³ per atom, 5.45 g/cm³", "Neighbours: Cd1 and Cd3 have 7 O at 2.28 to 2.69 Å [1 more O at 3.08 to 3.11 Å]. Cd2 has 8 O at 2.32 to 2.85 Å. Ge1, Ge2, Ge3 and Ge5 have 4 O at 1.77 to 1.80 Å [GeO₄ tetrahedron, angles 103 to 123°]. Ge4 has 6 O at 1.89 to 1.94 Å [GeO₆ octahedron, angles 84 to 96°]. B1 and B2 have 4 O at 1.41 to 1.56 Å. O1 and O15 have 2 Ge at 1.79 to 1.80 Å (124 to 126° apart). O2, O5 and O6 have 1 B at 1.53 to 1.56 Å, 1 Ge at 1.77 to 1.78 Å (B–O–Ge 117 to 126°) and 2 Cd at 2.33 to 2.69 Å. O3 and O8 have 1 B at 1.41 to 1.42 Å and 3 Cd at 2.29 to 2.48 Å. O4 has 2 B at 1.48 and 1.49 Å (134° apart) and 2 Cd at 2.32 and 2.40 Å. O7, O10, O12 and O13 have 2 Ge at 1.78 to 1.94 Å (120 to 123° apart) and 1 Cd at 2.29 to 2.56 Å. O9 has 2 Ge at 1.78 and 1.94 Å (119° apart) and 1 Cd at 2.28 Å. O11 has 1 B at 1.53 Å, 1 Ge at 1.78 Å (B–O–Ge 124°) and 2 Cd at 2.28 and 2.85 Å. O14 has 2 Ge at 1.78 and 1.89 Å (125° apart) and 1 Cd at 2.66 Å. The shortest Cd–B distance is 3.05 Å, Ge–Ge 3.19 Å, Cd–Cd 3.22 Å and Cd–Ge 3.31 Å.", "Formation energy: −1.666 eV per atom, from hcp Cd (space group P6_3/mmc), Ge (space group Fd-3m), α-rhombohedral B (space group R-3m) and O₂ molecules.", "Magnetism: no moments survive from a start with parallel spins.", "Band gap (PBE): 1.92 eV, indirect, from Z to Γ. The least direct gap is 2.08 eV, at Γ."]}, "run_times": {"this_calculation": ["The learned potential PET-MAD, first guess at the structure, which DFT may not use (95 atoms): 30 s on 4 vCPUs (Intel Xeon).", "VASP, PBE single point, 2 runs (95 atoms): 14 min (4 k-points, spin-polarised, light settings) and 44 min (20 k-points) on 32 vCPUs (Intel Xeon).", "The learned potential PET-OMat, finite-difference Hessian to precondition DFT's relaxation (95 atoms): 33 s on 4 vCPUs (Intel Xeon).", "VASP, PBE relaxation (95 atoms, 4 k-points, 4 steps): 56 min on 32 vCPUs (Intel Xeon).", "VASP, PBE single point with band energies (95 atoms, 12 k-points, bands at 81 k-points): 2.3 h on 32 vCPUs (Intel Xeon).", "Together these used 134 vCPU-hours."]}}